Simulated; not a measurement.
{"formula": "CsRbNa2I4", "space_group": "P2/m", "property": "orbital make-up of the electronic states", "method": {"name": "r²SCAN+rVV10, with Löwdin's projections of the states", "program": "our DFT code", "known_error": "In our tests on 61 crystals, our DFT code and VASP agreed within 0.05 eV on a centre and 1 point on a share nine times in ten, but another choice of orbitals often changes a share by 10 to 60% of itself, and typically moves a centre by 0.1 eV, or by 0.3 for an early metal's d and 0.7 for a metal's p."}, "notes": ["Our DFT code projects the states on free atoms' orbitals, made orthogonal by Löwdin's method, and our own script averages over energy, so counts and shares are approximate.", "A shell's centre is the mean energy of the middle 80% of its filled states, over all its element's atoms, and its marks are the means around their 10% and 90% points. Its count includes its share of the bonds, so a formally empty shell has one too.", "Energies are from the valence-band top, and states are counted down to −17 eV. A shell may have gaps between its marks, so its centre is a mean and needn't be a level. Weight in a distant band can pull a mark far out, and the centre too.", "The shares of the highest filled and the lowest empty state are means over any states that are degenerate with them. Those within 0.3 eV can differ, since a flatter band nearby can outweigh that state.", "The empty d shell of Cs isn't projected on, so the other atoms' shares take in part of that weight.", "These states are calculated without spin–orbit coupling, which would split Cs 5p, I 5p and Rb 4p.", "The remaining notes are on the crystal's structure and ground state.", "The gap of a halide in r²SCAN+rVV10 is typically 25 to 35% too narrow, by our tests.", "With spin–orbit coupling a gap in r²SCAN+rVV10 is usually too narrow, so it needn't be nearer the real one than the gap without."], "caution": "Some of these results are doubtful; see the notes after them.", "structure": {"cell": {"a": 8.372, "b": 4.818, "c": 8.73, "beta": 108.54}, "sites": [["Cs", "1a", 0, 0, 0], ["Rb", "1e", 0.5, 0.5, 0], ["Na", "1f", 0, 0.5, 0.5], ["Na", "1g", 0.5, 0, 0.5], ["I", "2m", 0.2433, 0, 0.7107], ["I", "2n", 0.2713, 0.5, 0.2946]], "relaxed_in": "r²SCAN+rVV10", "starting_structure": "a calculated one from the Alexandria database"}, "values": {"filled_shells": {"Cs 5p": {"electrons_per_atom": 6.0, "centre_eV": -7.05, "lower_mark_eV": -7.1, "upper_mark_eV": -7.0}, "Rb 4p": {"electrons_per_atom": 6.0, "centre_eV": -9.74, "lower_mark_eV": -10.0, "upper_mark_eV": -9.7}, "I 5p": {"electrons_per_atom": 5.7, "centre_eV": -0.69, "lower_mark_eV": -1.4, "upper_mark_eV": -0.2}}, "shares_within_0.3_eV_of_the_valence_band_top_percent": {"I 5p": 98, "the rest": 2}, "shares_within_0.3_eV_of_the_conduction_band_bottom_percent": {"I 5p": 3, "the rest": 97}, "shares_of_the_highest_filled_state_percent": {"I 5p": 98, "the rest": 2}, "shares_of_the_lowest_empty_state_percent": {"I 5p": 1, "the rest": 99}}, "ground_state": {"method": "r²SCAN+rVV10", "program": "our DFT code", "energy_above_hull_meV_per_atom": 39, "magnetic_order": "none"}, "notes_on_the_results": {"notes": ["The highest energy at which Cs 5p holds most of the states is −6.93 eV, and the next band begins 5.20 eV above that. The highest energy at which Rb 4p holds most of the states is −9.63 eV, and the next band begins 2.40 eV above that.", "The rest of the states lies in shells that aren't named, such as most elements' outer s, or in no orbital, as between the atoms. At the conduction-band bottom it is so large that the named shells are a poor description. Most metals' empty p shells aren't projected on, so their neighbours' counts and shares take in part of that weight."]}, "run_times": {"this_property": ["Our DFT code, r²SCAN+rVV10 single point with density of states (8 atoms, 60 k-points, 588-point k-mesh for the density of states): 31 s on 16 vCPUs (Intel Xeon)."]}}